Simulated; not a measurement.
{"formula": "Ag7SeS3", "space_group": "Cm", "property": "orbital make-up of the electronic states", "method": {"name": "r²SCAN, with Löwdin's projections of the states", "program": "our DFT code", "known_error": "In our tests on 61 crystals, our DFT code and VASP agreed within 0.05 eV on a centre and 1 point on a share nine times in ten, but another choice of orbitals often changes a share by 10 to 60% of itself, and typically moves a centre by 0.1 eV, or by 0.3 for an early metal's d and 0.7 for a metal's p."}, "notes": ["Our DFT code projects the states on free atoms' orbitals, made orthogonal by Löwdin's method, and our own script averages over energy, so counts and shares are approximate.", "A shell's centre is the mean energy of the middle 80% of its filled states, over all its element's atoms, and its marks are the means around their 10% and 90% points. Its count includes its share of the bonds, so a formally empty shell has one too.", "Energies are from the Fermi level, and states are counted down to −12 eV, or −17 for Se 4p and S 3p. A shell may have gaps between its marks, so its centre is a mean and needn't be a level. Weight in a distant band can pull a mark far out, and the centre too.", "Densities of states are of both spins, and are converged to about 5%, except beside narrow peaks and in dips. Those at the Fermi level are averaged over about 0.1 eV, so beside a steep edge they take in its tail.", "The rest of the states lies in shells that aren't named, such as most elements' outer s, or in no orbital, as between the atoms. Most metals' empty p shells aren't projected on, so their neighbours' counts and shares take in part of that weight.", "These states are calculated without spin–orbit coupling, which would split Se 4p."], "values": {"filled_shells": {"Ag 4d": {"electrons_per_atom": 9.8, "centre_eV": -3.75, "lower_mark_eV": -5.1, "upper_mark_eV": -2.2}, "Se 4p": {"electrons_per_atom": 4.7, "centre_eV": -2.96, "lower_mark_eV": -5.5, "upper_mark_eV": -0.6}, "S 3p": {"electrons_per_atom": 4.9, "centre_eV": -3.06, "lower_mark_eV": -5.5, "upper_mark_eV": -0.5}}, "states_at_the_fermi_level_per_eV_per_atom": 0.35, "mean_states_per_eV_per_atom_in_ranges_from_the_fermi_level": {"−1.5 to 0 eV": 0.71, "−0.3 to 0 eV": 0.45, "0 to 0.3 eV": 0.24, "0 to 1.5 eV": 0.065}, "shares_at_the_fermi_level_percent": {"S 3p": 47, "Ag 4d": 30, "Se 4p": 16, "the rest": 7}, "states_at_the_fermi_level_per_eV_per_atom_of_its_element": {"Ag 4d": 0.16, "Se 4p": 0.62, "S 3p": 0.59}}, "structure": {"cell": {"a": 8.978, "b": 8.04, "c": 7.447, "beta": 122.19}, "sites": [["Ag", "2a", 0, 0, 0], ["Ag", "2a", 0.1059, 0, 0.4555], ["Ag", "2a", 0.4977, 0, 0.0335], ["Ag", "4b", 0.3069, 0.288, 0.1426], ["Ag", "4b", 0.4955, 0.2127, 0.619], ["Se", "2a", 0.7903, 0, 0.4012], ["S", "2a", 0.3085, 0, 0.3218], ["S", "4b", 0.3192, 0.2433, 0.8185]], "relaxed_in": "r²SCAN", "starting_structure": "a calculated one from the Alexandria database"}, "ground_state": {"method": "r²SCAN", "program": "our DFT code", "energy_above_hull_meV_per_atom": 41, "magnetic_order": "none"}, "notes_on_the_results": {"notes": ["Within 1.5 eV of the Fermi level the density of states, per eV and atom and averaged over about 0.1 eV, is highest (0.96) at −0.75 eV. Unaveraged, it is under 0.002, as in a gap or a very light band, from about +0.68 to +0.93 eV."]}, "run_times": {"this_property": ["Our DFT code, r²SCAN single point with density of states (11 atoms, 294 k-points, 1,584-point k-mesh for the density of states): 87 s on 16 vCPUs (AMD EPYC)."]}}